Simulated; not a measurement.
{"formula": "MnTa3(PO4)6", "space_group": "P1", "property": "electronic permittivity and Born charges", "method": {"name": "HSE06 perturbation theory, with the ions held, on the structure from r²SCAN+U (U = 1.7 eV on Mn), in its magnetic order", "program": "dft", "known_error": "In our tests of HSE06 on 15 magnetic insulators, beside four in which it gave no value or didn't finish, the electronic permittivity was typically 6% from the measured one, and no crystal's mean error was much over 10%, except in two compounds of Eu, whose values were 20 and 51% too high."}, "notes": ["The indices and the reflectance, at normal incidence, hold well below the gap and above the vibrations, and the polarisability is by Clausius and Mossotti's relation. A single permittivity is a mean over directions, and the single index and the reflectance follow from the mean electronic permittivity. The principal indices are listed lowest first, and the birefringence is their spread.", "Tensors have x along a and y in the plane of a and b, and a Born tensor is that of the atom at its site's listed position, with a row for each direction of the field. An element's sites are numbered in the structure's order.", "The structure's stability wasn't tested in HSE06.", "The values leave out spin–orbit coupling.", "The remaining notes are on the crystal's structure and ground state.", "In our tests on oxides, the gap in r²SCAN with a U missed measured ones by 0.5 eV on average, and was about as often too wide as too narrow.", "r²SCAN+U can choose the wrong magnetic order, or give one to a crystal that really has none.", "With a U, an order of the d orbitals can distort a crystal far more than it really does."], "caution": "Some of these results are doubtful; see the notes after them.", "structure": {"cell": {"a": 8.564, "b": 8.609, "c": 8.881, "alpha": 90.75, "beta": 118.04, "gamma": 119.62}, "sites": [["Mn", "1a", 0, 0, 0], ["Ta", "1a", 0.4223, 0.7106, 0.1376], ["Ta", "1a", 0.4279, 0.2131, 0.6456], ["Ta", "1a", 0.994, 0.4969, 0.4938], ["P", "1a", 0.2038, 0.8223, 0.3146], ["P", "1a", 0.2055, 0.8906, 0.823], ["P", "1a", 0.4881, 0.3808, 0.311], ["P", "1a", 0.4964, 0.6107, 0.8161], ["P", "1a", 0.9292, 0.3204, 0.8211], ["P", "1a", 0.93, 0.1045, 0.308], ["O", "1a", 0.0434, 0.8916, 0.8474], ["O", "1a", 0.0459, 0.8399, 0.1591], ["O", "1a", 0.082, 0.6379, 0.3487], ["O", "1a", 0.0854, 0.7288, 0.6521], ["O", "1a", 0.1132, 0.505, 0.9817], ["O", "1a", 0.1255, 0.1358, 0.4805], ["O", "1a", 0.2848, 0.5585, 0.6462], ["O", "1a", 0.3195, 0.2066, 0.1519], ["O", "1a", 0.3431, 0.074, 0.7952], ["O", "1a", 0.3449, 0.9855, 0.4909], ["O", "1a", 0.3618, 0.8647, 0.9824], ["O", "1a", 0.3634, 0.8122, 0.2854], ["O", "1a", 0.4683, 0.5495, 0.2817], ["O", "1a", 0.4676, 0.6095, 0.9753], ["O", "1a", 0.4936, 0.3529, 0.4842], ["O", "1a", 0.5118, 0.442, 0.7907], ["O", "1a", 0.6803, 0.7925, 0.8424], ["O", "1a", 0.7101, 0.4461, 0.3486], ["O", "1a", 0.7178, 0.2771, 0.7951], ["O", "1a", 0.7289, 0.9186, 0.2735], ["O", "1a", 0.9054, 0.2644, 0.3435], ["O", "1a", 0.919, 0.3635, 0.6497], ["O", "1a", 0.9517, 0.1085, 0.1485], ["O", "1a", 0.9535, 0.1617, 0.8423]], "relaxed_in": "r²SCAN+U (U = 1.7 eV on Mn)", "starting_structure": "a guess, made by putting other elements into another crystal's structure, and relaxing or resizing it with learned potentials"}, "values": {"electronic_permittivity": 2.99, "refractive_index": 1.73, "principal_refractive_indices": [1.708, 1.727, 1.749], "birefringence": 0.041, "reflectance_below_the_gap": 0.071, "electronic_polarisability_Å3_per_formula_unit": 45.3, "electronic_permittivity_tensor": [[3.04, -0.01, -0.04], [-0.01, 2.99, 0.01], [-0.04, 0.01, 2.93]], "born_charges_e": [{"site": "Mn", "mean": 3.89, "tensor": [[4.15, -0.24, -0.26], [0.11, 3.71, 0.06], [-0.29, -0.01, 3.8]]}, {"site": "Ta1", "mean": 6.85, "tensor": [[6.93, -0.56, -0.03], [0.5, 6.8, -0.06], [-0.02, 0.05, 6.84]]}, {"site": "Ta2", "mean": 6.88, "tensor": [[6.9, -0.15, -0.05], [0.2, 7.05, 0.04], [-0.02, 0.04, 6.7]]}, {"site": "Ta3", "mean": 6.9, "tensor": [[7.01, -0.22, -0.11], [0.11, 6.89, -0.03], [-0.05, 0.04, 6.78]]}, {"site": "P1", "mean": 4.56, "tensor": [[4.63, 0.12, -0.75], [-0.42, 4.85, 0.2], [-1.26, -0.61, 4.21]]}, {"site": "P2", "mean": 4.68, "tensor": [[4.62, 0.13, -0.29], [-0.62, 5.07, -0.26], [-1.1, -0.94, 4.36]]}, {"site": "P3", "mean": 4.55, "tensor": [[4.63, 0.39, 0.27], [-0.13, 4.8, -0.72], [1.17, -0.77, 4.23]]}, {"site": "P4", "mean": 4.54, "tensor": [[5.05, -0.02, -0.03], [-0.62, 4.15, 0.38], [-0.45, 1.07, 4.42]]}, {"site": "P5", "mean": 4.52, "tensor": [[4.64, 0.84, 0.39], [0.24, 4.52, -0.17], [1.18, -0.18, 4.39]]}, {"site": "P6", "mean": 4.72, "tensor": [[5.11, 0.46, 0.1], [-0.22, 4.53, 0.67], [-0.07, 1.16, 4.52]]}, {"site": "O1", "mean": -1.98, "tensor": [[-3.43, 0.15, 0.81], [0.48, -1.08, -0.11], [1.4, 0.03, -1.42]]}, {"site": "O2", "mean": -1.72, "tensor": [[-1.45, 0.35, -0.45], [0.46, -1.7, 0.69], [-0.42, 0.7, -1.99]]}, {"site": "O3", "mean": -2.36, "tensor": [[-1.53, -1.05, 0.6], [-1.04, -3.77, 1.25], [0.78, 1.51, -1.78]]}, {"site": "O4", "mean": -2.23, "tensor": [[-1.53, 0.72, 0.86], [0.84, -2.49, -1.46], [0.92, -1.22, -2.66]]}, {"site": "O5", "mean": -2.17, "tensor": [[-1.61, -0.85, -0.93], [-0.72, -2.26, -1.24], [-0.88, -1.34, -2.65]]}, {"site": "O6", "mean": -2.18, "tensor": [[-2.78, 0, -1.71], [0.05, -1.1, -0.03], [-1.42, -0.11, -2.66]]}, {"site": "O7", "mean": -2.22, "tensor": [[-2.97, -0.03, -1.66], [0.16, -1.07, 0.04], [-1.48, -0.19, -2.61]]}, {"site": "O8", "mean": -1.71, "tensor": [[-1.28, -0.38, -0.45], [-0.21, -1.84, -0.63], [-0.42, -0.66, -2.0]]}, {"site": "O9", "mean": -2.37, "tensor": [[-1.52, -1.01, 0.56], [-1.17, -3.82, 1.28], [0.79, 1.48, -1.77]]}, {"site": "O10", "mean": -2.22, "tensor": [[-1.48, 0.71, 0.9], [0.78, -2.55, -1.63], [0.81, -1.21, -2.62]]}, {"site": "O11", "mean": -2.18, "tensor": [[-1.54, 0.7, -0.71], [0.82, -2.45, 1.38], [-0.7, 1.34, -2.54]]}, {"site": "O12", "mean": -2.37, "tensor": [[-4.12, 0.49, 1.38], [0.44, -1.17, -0.22], [1.85, -0.21, -1.84]]}, {"site": "O13", "mean": -2.36, "tensor": [[-1.53, 1.14, -0.53], [1.06, -3.78, 1.27], [-0.75, 1.66, -1.78]]}, {"site": "O14", "mean": -2.21, "tensor": [[-2.8, 0.01, 1.59], [0.14, -1.09, -0.15], [1.66, -0.07, -2.75]]}, {"site": "O15", "mean": -2.19, "tensor": [[-1.56, -0.84, 0.91], [-0.75, -2.41, 1.59], [0.58, 1.32, -2.61]]}, {"site": "O16", "mean": -2.37, "tensor": [[-2.35, 1.78, 0.89], [1.43, -3.04, -1.07], [0.88, -1.36, -1.74]]}, {"site": "O17", "mean": -1.83, "tensor": [[-1.84, -1.01, -0.46], [-0.78, -2.26, -0.53], [-0.46, -0.81, -1.38]]}, {"site": "O18", "mean": -2.36, "tensor": [[-4.12, -0.41, -1.4], [-0.41, -1.16, -0.11], [-1.7, -0.08, -1.79]]}, {"site": "O19", "mean": -2.36, "tensor": [[-4.19, -0.42, -1.4], [-0.68, -1.14, -0.22], [-1.6, -0.1, -1.74]]}, {"site": "O20", "mean": -2.37, "tensor": [[-2.41, -1.6, -0.83], [-1.57, -2.99, -1.04], [-1.02, -1.39, -1.71]]}, {"site": "O21", "mean": -2.39, "tensor": [[-2.34, 1.52, 0.88], [1.48, -2.96, -1.16], [0.98, -1.45, -1.85]]}, {"site": "O22", "mean": -2.22, "tensor": [[-1.58, -0.91, 0.88], [-0.74, -2.44, 1.48], [0.59, 1.38, -2.65]]}, {"site": "O23", "mean": -1.9, "tensor": [[-2.34, -0.26, 1.31], [0.05, -1.08, -0.1], [1.1, 0.1, -2.29]]}, {"site": "O24", "mean": -1.82, "tensor": [[-1.36, 0.45, -0.26], [0.74, -2.72, 0.6], [-0.56, 0.82, -1.39]]}]}, "ground_state": {"method": "r²SCAN+U", "program": "dft", "energy_above_hull_meV_per_atom": 0, "magnetic_order": "ferromagnetic", "kind_of_order_is_decided_in_this_method": false}, "notes_on_the_results": {"notes": ["Where the gap without exact exchange is narrow or closed, as it is here, HSE06's electronic permittivity can be far off.", "The remaining notes are on the crystal's structure and ground state.", "The crystal's relaxation began in space group R3 with 34 atoms in the primitive cell, and didn't keep that symmetry.", "The magnetic order is undecided, since the lowest states are too close to rank with confidence. The spins lie 8.6 Å or more apart and hardly couple, so they would be paramagnetic at all but the lowest temperatures.", "The gap depends on the order: in r²SCAN+U and on the same k-points, another state, with opposed spins and no net moment, has a gap that is 0.08 eV wider."]}, "run_times": {"this_property": ["HSE06 single point (34 atoms, 3×3×3 k-mesh, spin-polarised): 14 min on 16 vCPUs (AMD EPYC).", "HSE06 DFPT permittivity and Born charges with their ground state (34 atoms, 3×3×3 k-mesh, further k-points of its own for the field's response, spin-polarised): 23 min on 32 vCPUs (AMD EPYC).", "Together these used 16 vCPU-hours."]}}